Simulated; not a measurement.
{"formula": "Nb2WSe6", "space_group": "C2/m", "property": "band gap", "method": {"name": "HSE06, without phonons or spin–orbit coupling, but for the values that name the coupling", "program": "dft", "known_error": "In our tests HSE06 closed several narrow gaps, of up to 0.3 eV, and an optical one of 0.75 eV. A zero can also be false where the real crystal has a lower symmetry."}, "notes": ["The calculation keeps the crystal's symmetry, so it could miss a gap that needs orbitals or charges to order, or atoms to pair."], "values": {"band_gap_eV": 0.0, "band_gap_with_spin_orbit_eV": 0.0}, "structure": {"cell": {"a": 16.404, "b": 3.44, "c": 7.515, "beta": 111.19}, "sites": [["Nb", "4i", 0.3529, 0, 0.7094], ["W", "2a", 0, 0, 0], ["Se", "4i", 0.1678, 0, 0.0619], ["Se", "4i", 0.1731, 0, 0.5689], ["Se", "4i", 0.4895, 0, 0.2483]], "relaxed_in": "r²SCAN+rVV10", "starting_structure": "a calculated one from the Alexandria database"}, "ground_state": {"method": "r²SCAN+rVV10", "program": "dft", "energy_above_hull_meV_per_atom": 88, "band_gap_eV": 0.0, "band_gap_with_spin_orbit_eV": 0.0, "magnetic_order": "none"}, "notes_on_the_results": {"notes": ["The valence and conduction bands overlap, by at least 0.58 eV.", "When HSE06 is made self-consistent with spin–orbit coupling, any gap is still under 0.05 eV."]}, "run_times": {"this_property": ["HSE06 single point with band energies (9 atoms, 80 k-points, bands at 11 k-points): 37 s on 16 vCPUs (AMD EPYC).", "HSE06 single point (9 atoms, 80 k-points): 25 s on 16 vCPUs (AMD EPYC).", "HSE06+SOC single point with band energies (9 atoms, 80 k-points, bands at 3 k-points): 2.9 min on 32 vCPUs (AMD EPYC).", "Together these used 1.8 vCPU-hours."]}}